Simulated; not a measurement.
{"formula": "Ag2Au", "space_group": "I4/mmm", "property": "Mössbauer parameters", "of": {"nucleus": "197Au"}, "method": {"name": "r²SCAN", "program": "dft", "known_error": "Those of linear gold(I) were 11 to 38% too small, and those of square-planar gold(III) up to 1.9 mm/s off, most of all where the measured one is near zero."}, "notes": ["Spin–orbit coupling is left out, which can move the gradients at and beside Au. In our tests it moved some heavy elements' by next to nothing, and Bi's in Bi₂Se₃ by over half."], "structure": {"cell": {"a": 2.894, "c": 12.417}, "sites": [["Ag", "4e", 0, 0, 0.3327], ["Au", "2a", 0, 0, 0]], "relaxed_in": "r²SCAN", "starting_structure": "a calculated one from the Alexandria database"}, "values": {"sites": {"Au": {"isomer_shift_mm_per_s": null, "quadrupole_splitting_mm_per_s": 0.54, "Vzz_1e21_V_per_m2": 5.06, "asymmetry": 0, "Vzz_axis": "along c"}}}, "ground_state": {"method": "r²SCAN", "program": "dft", "energy_above_hull_meV_per_atom": 12, "magnetic_order": "none"}, "notes_on_the_results": {"notes": ["The parameters are for atoms at rest. Velocities are for the γ ray of 77.3 keV. The splitting has the sign of eQVzz, for the ground level's tabulated quadrupole moment Q of +547 mb (Stone, IAEA, INDC(NDS)-0833, 2021).", "At Au the isomer shift comes out as +0.75 mm/s.", "At Au, a coarser mesh of k-points changes the quadrupole splitting by 0.03 mm/s.", "By Löwdin's projections in the DFT code, Au's d orbitals hold 9.79 electrons, and dxy + dx²−y² − (dxz + dyz)/2 − dz² is −0.01, with z along the axis of Vzz. These counts move charge from anions to cations, so they compare only between sites with like neighbours, and to about 0.03 electron. A positive imbalance makes Vzz more positive, but uneven p orbitals, which aren't counted, often outweigh it.", "The isomer shift is against a source in Pt, from the density at the nucleus by a straight line that is fitted to the measured shifts of 12 sites. It misses those by nearly a fifth of their range, so the shift isn't given as a value.", "The remaining notes are on the crystal's structure and ground state.", "Another structure of this formula, one from Alexandria in space group Immm, lies 11 meV per atom below the crystal."]}, "run_times": {"this_property": ["r²SCAN single point with electric field gradients (3 atoms, 19,773 k-points): 71 s on 4 vCPUs (Intel Xeon).", "r²SCAN single point with electric field gradients on a coarser k-mesh as a check (3 atoms, 8,000 k-points): 55 s on 4 vCPUs (Intel Xeon).", "r²SCAN single point (3 atoms, 4,096 k-points): 25 s on 4 vCPUs (Intel Xeon).", "Together these used 10 vCPU-minutes."]}}